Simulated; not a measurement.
{"formula": "CeAl2Ge2", "space_group": "P-3m1", "property": "a calculation that gave no result", "of": {"calculation": "magnetocrystalline anisotropy", "settings": {"functional": "r2SCAN", "self-consistent": false}}, "method": {"name": "magnetocrystalline anisotropy, for the crystal as relaxed in r²SCAN", "program": "dft"}, "notes": ["The remaining notes are on the crystal's structure and ground state.", "r²SCAN leaves the 4f electron of trivalent Ce at the Fermi level, which can make an insulator a metal. A partly filled 4f shell has several states in r²SCAN, and a calculation can end in one that is up to 0.1 eV per atom above the lowest.", "r²SCAN can give a metal moments that are too large, or that the real one lacks, and can choose the wrong order."], "caution": "The crystal's structure or ground state is in some doubt; see the notes after the results.", "structure": {"cell": {"a": 4.268, "c": 6.977}, "sites": [["Ce", "1a", 0, 0, 0], ["Al", "2d", "1/3", "2/3", 0.3632], ["Ge", "2d", "1/3", "2/3", 0.7312]], "relaxed_in": "r²SCAN", "starting_structure": "a calculated one from the Materials Project"}, "ground_state": {"method": "r²SCAN", "program": "dft", "energy_above_hull_meV_per_atom": 0, "magnetic_order": "antiferromagnetic", "kind_of_order_is_decided_in_this_method": false}, "notes_on_the_results": {"notes": ["The anisotropy is not settled, since the spins' response to spin–orbit coupling could not be solved.", "The remaining notes are on the crystal's structure and ground state.", "The magnetic order is undecided, since the states that were compared may fill their orbitals differently.", "In its magnetic order, a distortion strains the crystal by up to 0.4%, which is averaged out in the structure that is given."]}, "run_times": {"this_calculation": ["r²SCAN single point with force-theorem magnetic anisotropy, stopped by an error (10 atoms, 180 k-points, spin-polarised): 89 s on 16 vCPUs (AMD EPYC)."]}}